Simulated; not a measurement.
{"material": "amorphous Zn₀.₈Al₀.₂O₁.₁ on GaN", "family": "amorphous insulators on GaN and silicon carbide", "design": {"channel": "GaN", "host": "Zn", "guest": "Al", "share": 0.2, "nitrogen": 0}, "what": "one periodic stack of amorphous Zn₀.₈Al₀.₂O₁.₁ and GaN(0001), with two interfaces", "formula": "Al14Ga120Zn56H18N120O86", "method": "Quenched from the melt with the learned potential PET-MAD, and partly relaxed in r²SCAN with the channel's inner planes held. The barriers use this stack's line-up, HSE06 edges for the channel, and dielectric-dependent PBE0 edges for the vibrating glass. The channel is two mirrored halves, whose backs are capped with hydrogen and face each other across a gap.", "check_against_measurements": {"summary": "Barriers for holes were compared with 18 photoemission values from three groups, mostly of simple oxides on GaN. A change of insulator within one group's values was 0.63 eV off, against 1.03 eV for predicting no change, but among the metal oxides alone it was hardly better than predicting no change. Barriers for electrons failed the same check (1.6 eV off, no better than no change), and oxynitrides, the interface's own dipole and the other properties are unchecked.", "properties": {"barrier for holes": {"bar": "missed, with an error in a change of 0.63 eV, where 0.5 was allowed and predicting no change gives 1.03", "least_change_taken_as_resolved": "0.65 eV"}}, "failed": {"barrier for electrons": "an error in a change of 1.63 eV, against a bar of 0.50 and 1.60 for predicting no change"}}, "known_limit": "Against 12 measured cases on GaN and SiC, ten of this method's conduction edges were within about 0.8 eV, as often high as low. MgO's was about 3 eV too low, and that of an oxide of Al and Ti 1.5 eV too high. So a change in the barrier for electrons between insulators was no better than predicting none.", "caveats": ["By our own rule, a cell is partly crystallised if its cations' strongest Bragg peak is over half a perfect crystal's. Glassy ones have 0.15 to 0.4 of it, and some lie between.", "The hybrid's gaps of these glasses can miss those of real films by about 2 eV either way. Silica's is 9.9 eV against a measured 8.9 (Afanas'ev and Stesmans, 2000), and MgO's barriers on GaN are 2.3 eV for holes and 0.1 for electrons, against a measured 1.2 and 2.8 (Supardan and colleagues, 2019)."], "against_photoemission": "This very pair wasn't compared. In the check's ZnO on GaN, the barrier for holes is 0.71 eV below one group's measured value. This design may miss by another amount.", "quench_ps": 13.8, "partly_crystallised": false, "strongest_bragg_peak_of_the_cations": 0.348, "barriers_ev": {"electrons": 0.116, "holes": 0.651}, "r2scan_gap_at_one_k_point_ev": 1.239, "largest_force_left_ev_angstrom": 0.083, "structure_from_learned_potential": {"lattice_angstrom": [[9.567, 5.524, 0.0], [-9.567, 5.524, 0.0], [0.0, 0.0, 51.089]], "sites_fractional": [["Ga", 0.0029, 0.5054, 0.5494], ["Ga", 0.1741, 0.842, 0.5508], ["Ga", 0.0084, 0.0084, 0.5498], ["Ga", 0.1692, 0.3375, 0.5471], ["Ga", 0.3384, 0.6737, 0.5494], ["Ga", 0.3367, 0.1749, 0.5492], ["Ga", 0.5016, 0.5067, 0.5481], ["Ga", 0.6774, 0.8421, 0.5495], ["Ga", 0.5072, 0.0059, 0.5501], ["Ga", 0.6683, 0.3377, 0.5475], ["Ga", 0.839, 0.673, 0.5497], ["Ga", 0.8333, 0.1717, 0.5488], ["N", 0.1706, 0.6737, 0.5374], ["N", 0.34, 0.007, 0.5377], ["N", 0.171, 0.1712, 0.5356], ["N", 0.3353, 0.507, 0.5359], ["N", 0.5073, 0.8394, 0.5373], ["N", 0.5023, 0.3397, 0.5361], ["N", 0.6725, 0.673, 0.5368], ["N", 0.8414, 0.0083, 0.5369], ["N", 0.6681, 0.1706, 0.5358], ["N", 0.8366, 0.5058, 0.5367], ["N", 0.0061, 0.8394, 0.5375], ["N", 0.0005, 0.3379, 0.5364], ["Ga", 0.1672, 0.6678, 0.4988], ["Ga", 0.3342, 0.0007, 0.499], ["Ga", 0.167, 0.1666, 0.498], ["Ga", 0.3337, 0.5012, 0.498], ["Ga", 0.5011, 0.8342, 0.4988], ["Ga", 0.4998, 0.3338, 0.4981], ["Ga", 0.6678, 0.6677, 0.4985], ["Ga", 0.8347, 0.0011, 0.4986], ["Ga", 0.6665, 0.1666, 0.498], ["Ga", 0.834, 0.5011, 0.4984], ["Ga", 0.0011, 0.8342, 0.4989], ["Ga", 0.9996, 0.3339, 0.4983], ["N", 0.0, 0.5, 0.4858], ["N", 0.1667, 0.8333, 0.4858], ["N", 0.0, 0.0, 0.4858], ["N", 0.1667, 0.3333, 0.4858], ["N", 0.3333, 0.6667, 0.4858], ["N", 0.3333, 0.1667, 0.4858], ["N", 0.5, 0.5, 0.4858], ["N", 0.6667, 0.8333, 0.4858], ["N", 0.5, 0.0, 0.4858], ["N", 0.6667, 0.3333, 0.4858], ["N", 0.8333, 0.6667, 0.4858], ["N", 0.8333, 0.1667, 0.4858], ["Ga", 0.0, 0.5, 0.4475], ["Ga", 0.1667, 0.8333, 0.4475], ["Ga", 0.0, 0.0, 0.4475], ["Ga", 0.1667, 0.3333, 0.4475], ["Ga", 0.3333, 0.6667, 0.4475], ["Ga", 0.3333, 0.1667, 0.4475], ["Ga", 0.5, 0.5, 0.4475], ["Ga", 0.6667, 0.8333, 0.4475], ["Ga", 0.5, 0.0, 0.4475], ["Ga", 0.6667, 0.3333, 0.4475], ["Ga", 0.8333, 0.6667, 0.4475], ["Ga", 0.8333, 0.1667, 0.4475], ["N", 0.1667, 0.6667, 0.435], ["N", 0.3333, 1.0, 0.435], ["N", 0.1667, 0.1667, 0.435], ["N", 0.3333, 0.5, 0.435], ["N", 0.5, 0.8333, 0.435], ["N", 0.5, 0.3333, 0.435], ["N", 0.6667, 0.6667, 0.435], ["N", 0.8333, 1.0, 0.435], ["N", 0.6667, 0.1667, 0.435], ["N", 0.8333, 0.5, 0.435], ["N", 0.0, 0.8333, 0.435], ["N", 1.0, 0.3333, 0.435], ["Ga", 0.1667, 0.6667, 0.3967], ["Ga", 0.3333, 1.0, 0.3967], ["Ga", 0.1667, 0.1667, 0.3967], ["Ga", 0.3333, 0.5, 0.3967], ["Ga", 0.5, 0.8333, 0.3967], ["Ga", 0.5, 0.3333, 0.3967], ["Ga", 0.6667, 0.6667, 0.3967], ["Ga", 0.8333, 1.0, 0.3967], ["Ga", 0.6667, 0.1667, 0.3967], ["Ga", 0.8333, 0.5, 0.3967], ["Ga", 0.0, 0.8333, 0.3967], ["Ga", 1.0, 0.3333, 0.3967], ["N", 0.0, 0.5, 0.3842], ["N", 0.1667, 0.8333, 0.3842], ["N", 0.0, 0.0, 0.3842], ["N", 0.1667, 0.3333, 0.3842], ["N", 0.3333, 0.6667, 0.3842], ["N", 0.3333, 0.1667, 0.3842], ["N", 0.5, 0.5, 0.3842], ["N", 0.6667, 0.8333, 0.3842], ["N", 0.5, 0.0, 0.3842], ["N", 0.6667, 0.3333, 0.3842], ["N", 0.8333, 0.6667, 0.3842], ["N", 0.8333, 0.1667, 0.3842], ["Ga", 0.0, 0.5, 0.3458], ["Ga", 0.1667, 0.8333, 0.3458], ["Ga", 0.0, 0.0, 0.3458], ["Ga", 0.1667, 0.3333, 0.3458], ["Ga", 0.3333, 0.6667, 0.3458], ["Ga", 0.3333, 0.1667, 0.3458], ["Ga", 0.5, 0.5, 0.3458], ["Ga", 0.6667, 0.8333, 0.3458], ["Ga", 0.5, 0.0, 0.3458], ["Ga", 0.6667, 0.3333, 0.3458], ["Ga", 0.8333, 0.6667, 0.3458], ["Ga", 0.8333, 0.1667, 0.3458], ["N", 0.1667, 0.6667, 0.3333], ["N", 0.3333, 1.0, 0.3333], ["N", 0.1667, 0.1667, 0.3333], ["N", 0.3333, 0.5, 0.3333], ["N", 0.5, 0.8333, 0.3333], ["N", 0.5, 0.3333, 0.3333], ["N", 0.6667, 0.6667, 0.3333], ["N", 0.8333, 1.0, 0.3333], ["N", 0.6667, 0.1667, 0.3333], ["N", 0.8333, 0.5, 0.3333], ["N", 0.0, 0.8333, 0.3333], ["N", 1.0, 0.3333, 0.3333], ["H", 0.3333, 1.0, 0.3133], ["H", 0.1667, 0.1667, 0.3133], ["H", 0.3333, 0.5, 0.3133], ["H", 0.5, 0.8333, 0.3133], ["H", 0.6667, 0.6667, 0.3133], ["H", 0.6667, 0.1667, 0.3133], ["H", 0.8333, 0.5, 0.3133], ["H", 0.0, 0.8333, 0.3133], ["H", 1.0, 0.3333, 0.3133], ["Ga", 0.9998, 0.5002, 0.9995], ["Ga", 0.1697, 0.8331, 0.0004], ["Ga", 0.0034, 0.9982, 0.0015], ["Ga", 0.1646, 0.3286, 0.9997], ["Ga", 0.3325, 0.6629, 0.9981], ["Ga", 0.3343, 0.164, 0.0005], ["Ga", 0.4978, 0.4973, 0.001], ["Ga", 0.6715, 0.8309, 0.9992], ["Ga", 0.5021, 0.9969, 0.9985], ["Ga", 0.6647, 0.3326, 0.0013], ["Ga", 0.8328, 0.6663, 0.0031], ["Ga", 0.8345, 0.1667, 0.0005], ["N", 0.1676, 0.6636, 0.012], ["N", 0.3369, 0.9982, 0.0126], ["N", 0.1676, 0.1658, 0.013], ["N", 0.3309, 0.497, 0.012], ["N", 0.5017, 0.829, 0.0111], ["N", 0.4991, 0.3321, 0.0134], ["N", 0.6642, 0.6643, 0.0133], ["N", 0.8345, 0.9995, 0.0125], ["N", 0.6658, 0.1652, 0.0121], ["N", 0.835, 0.4991, 0.0131], ["N", 0.0019, 0.8308, 0.0136], ["N", 0.0009, 0.3346, 0.0121], ["Ga", 0.1671, 0.6661, 0.0504], ["Ga", 0.3343, 0.9999, 0.0506], ["Ga", 0.1672, 0.167, 0.051], ["Ga", 0.3328, 0.5, 0.0504], ["Ga", 0.5001, 0.8326, 0.0499], ["Ga", 0.4997, 0.3331, 0.0512], ["Ga", 0.6658, 0.6667, 0.0513], ["Ga", 0.8332, 0.9997, 0.0508], ["Ga", 0.666, 0.1659, 0.0506], ["Ga", 0.8341, 0.4996, 0.0512], ["Ga", 0.001, 0.8334, 0.0514], ["Ga", 0.0005, 0.3338, 0.0506], ["N", 0.0, 0.5, 0.0634], ["N", 0.1667, 0.8333, 0.0634], ["N", 0.0, 0.0, 0.0634], ["N", 0.1667, 0.3333, 0.0634], ["N", 0.3333, 0.6667, 0.0634], ["N", 0.3333, 0.1667, 0.0634], ["N", 0.5, 0.5, 0.0634], ["N", 0.6667, 0.8333, 0.0634], ["N", 0.5, 0.0, 0.0634], ["N", 0.6667, 0.3333, 0.0634], ["N", 0.8333, 0.6667, 0.0634], ["N", 0.8333, 0.1667, 0.0634], ["Ga", 0.0, 0.5, 0.1017], ["Ga", 0.1667, 0.8333, 0.1017], ["Ga", 0.0, 0.0, 0.1017], ["Ga", 0.1667, 0.3333, 0.1017], ["Ga", 0.3333, 0.6667, 0.1017], ["Ga", 0.3333, 0.1667, 0.1017], ["Ga", 0.5, 0.5, 0.1017], ["Ga", 0.6667, 0.8333, 0.1017], ["Ga", 0.5, 0.0, 0.1017], ["Ga", 0.6667, 0.3333, 0.1017], ["Ga", 0.8333, 0.6667, 0.1017], ["Ga", 0.8333, 0.1667, 0.1017], ["N", 0.1667, 0.6667, 0.1142], ["N", 0.3333, 1.0, 0.1142], ["N", 0.1667, 0.1667, 0.1142], ["N", 0.3333, 0.5, 0.1142], ["N", 0.5, 0.8333, 0.1142], ["N", 0.5, 0.3333, 0.1142], ["N", 0.6667, 0.6667, 0.1142], ["N", 0.8333, 1.0, 0.1142], ["N", 0.6667, 0.1667, 0.1142], ["N", 0.8333, 0.5, 0.1142], ["N", 0.0, 0.8333, 0.1142], ["N", 1.0, 0.3333, 0.1142], ["Ga", 0.1667, 0.6667, 0.1525], ["Ga", 0.3333, 1.0, 0.1525], ["Ga", 0.1667, 0.1667, 0.1525], ["Ga", 0.3333, 0.5, 0.1525], ["Ga", 0.5, 0.8333, 0.1525], ["Ga", 0.5, 0.3333, 0.1525], ["Ga", 0.6667, 0.6667, 0.1525], ["Ga", 0.8333, 1.0, 0.1525], ["Ga", 0.6667, 0.1667, 0.1525], ["Ga", 0.8333, 0.5, 0.1525], ["Ga", 0.0, 0.8333, 0.1525], ["Ga", 1.0, 0.3333, 0.1525], ["N", 0.0, 0.5, 0.165], ["N", 0.1667, 0.8333, 0.165], ["N", 0.0, 0.0, 0.165], ["N", 0.1667, 0.3333, 0.165], ["N", 0.3333, 0.6667, 0.165], ["N", 0.3333, 0.1667, 0.165], ["N", 0.5, 0.5, 0.165], ["N", 0.6667, 0.8333, 0.165], ["N", 0.5, 0.0, 0.165], ["N", 0.6667, 0.3333, 0.165], ["N", 0.8333, 0.6667, 0.165], ["N", 0.8333, 0.1667, 0.165], ["Ga", 0.0, 0.5, 0.2033], ["Ga", 0.1667, 0.8333, 0.2033], ["Ga", 0.0, 0.0, 0.2033], ["Ga", 0.1667, 0.3333, 0.2033], ["Ga", 0.3333, 0.6667, 0.2033], ["Ga", 0.3333, 0.1667, 0.2033], ["Ga", 0.5, 0.5, 0.2033], ["Ga", 0.6667, 0.8333, 0.2033], ["Ga", 0.5, 0.0, 0.2033], ["Ga", 0.6667, 0.3333, 0.2033], ["Ga", 0.8333, 0.6667, 0.2033], ["Ga", 0.8333, 0.1667, 0.2033], ["N", 0.1667, 0.6667, 0.2159], ["N", 0.3333, 1.0, 0.2159], ["N", 0.1667, 0.1667, 0.2159], ["N", 0.3333, 0.5, 0.2159], ["N", 0.5, 0.8333, 0.2159], ["N", 0.5, 0.3333, 0.2159], ["N", 0.6667, 0.6667, 0.2159], ["N", 0.8333, 1.0, 0.2159], ["N", 0.6667, 0.1667, 0.2159], ["N", 0.8333, 0.5, 0.2159], ["N", 0.0, 0.8333, 0.2159], ["N", 1.0, 0.3333, 0.2159], ["H", 0.3333, 1.0, 0.2358], ["H", 0.1667, 0.1667, 0.2358], ["H", 0.3333, 0.5, 0.2358], ["H", 0.5, 0.8333, 0.2358], ["H", 0.6667, 0.6667, 0.2358], ["H", 0.6667, 0.1667, 0.2358], ["H", 0.8333, 0.5, 0.2358], ["H", 0.0, 0.8333, 0.2358], ["H", 1.0, 0.3333, 0.2358], ["O", 0.8656, 0.4009, 0.8183], ["Zn", 0.8133, 0.3246, 0.9493], ["O", 0.6572, 0.193, 0.6744], ["Al", 0.7238, 0.8675, 0.7911], ["Zn", 0.6498, 0.359, 0.8963], ["O", 0.5107, 0.3122, 0.7237], ["O", 0.1651, 0.3292, 0.5828], ["Al", 0.6673, 0.5088, 0.9532], ["Zn", 0.5017, 0.354, 0.6028], ["Zn", 0.4454, 0.4336, 0.7014], ["O", 0.9555, 0.149, 0.7264], ["Al", 0.3982, 0.2844, 0.787], ["Zn", 0.3419, 0.1692, 0.8993], ["O", 0.5854, 0.374, 0.7823], ["Zn", 0.0594, 0.4599, 0.8073], ["Zn", 0.9523, 0.1914, 0.7874], ["O", 0.5235, 0.1603, 0.6254], ["O", 0.5528, 0.7146, 0.6284], ["O", 0.4997, 0.3656, 0.6702], ["O", 0.2103, 0.0625, 0.63], ["O", 0.7225, 0.72, 0.6721], ["Zn", 0.2385, 0.5296, 0.6945], ["Zn", 0.138, 0.1844, 0.7095], ["Zn", 0.9563, 0.4829, 0.6954], ["O", 0.1349, 0.7983, 0.7455], ["O", 0.6807, 0.3667, 0.9654], ["O", 0.7446, 0.2651, 0.9127], ["Zn", 0.9961, 0.3331, 0.6011], ["Zn", 0.6799, 0.5605, 0.7994], ["Al", 0.1723, 0.1872, 0.6036], ["O", 0.2251, 0.0761, 0.7234], ["Zn", 0.6104, 0.0268, 0.7566], ["O", 0.3297, 0.6467, 0.9613], ["O", 0.359, 0.3892, 0.7669], ["O", 0.5822, 0.8823, 0.7797], ["Al", 0.0797, 0.9957, 0.6549], ["O", 0.3038, 0.3372, 0.625], ["O", 0.2514, 0.3885, 0.7167], ["O", 0.8761, 0.0028, 0.7741], ["Zn", 0.3463, 0.031, 0.6053], ["O", 0.6842, 0.8921, 0.7291], ["O", 0.563, 0.5934, 0.726], ["O", 0.4885, 0.2877, 0.8769], ["O", 0.6593, 0.3269, 0.5837], ["O", 0.648, 0.5199, 0.8364], ["Zn", 0.4833, 0.808, 0.9466], ["Zn", 0.1838, 0.9559, 0.7681], ["O", 0.0856, 0.0846, 0.8441], ["Al", 0.1823, 0.2535, 0.8335], ["O", 0.0036, 0.3543, 0.6689], ["Al", 0.3967, 0.1435, 0.7362], ["Zn", 0.9903, 0.9394, 0.8219], ["O", 0.8416, 0.1821, 0.9643], ["O", 0.3299, 0.1878, 0.5856], ["Zn", 0.3419, 0.3257, 0.95], ["Zn", 0.7363, 0.8755, 0.8982], ["O", 0.7974, 0.2138, 0.7679], ["Zn", 0.2055, 0.6887, 0.7601], ["Zn", 0.5327, 0.0317, 0.653], ["O", 0.0802, 0.8669, 0.6767], ["Zn", 0.5558, 0.5545, 0.6537], ["O", 0.3502, 0.1265, 0.7707], ["O", 0.8488, 0.5172, 0.6692], ["O", 0.5076, 0.4877, 0.9643], ["Zn", 0.6654, 0.6646, 0.6017], ["Zn", 0.7269, 0.8597, 0.6484], ["O", 0.0291, 0.0223, 0.5862], ["O", 0.9998, 0.5045, 0.5858], ["O", 0.1873, 0.8545, 0.5877], ["O", 0.9354, 0.7031, 0.8336], ["O", 0.3279, 0.6248, 0.7502], ["O", 0.8533, 0.5205, 0.8828], ["Zn", 0.0675, 0.1331, 0.9406], ["Zn", 0.1962, 0.3536, 0.8919], ["O", 0.657, 0.4998, 0.6256], ["Zn", 0.997, 0.4981, 0.6449], ["Al", 0.8204, 0.6462, 0.9002], ["O", 0.3894, 0.0414, 0.9138], ["O", 0.6821, 0.5166, 0.9196], ["Al", 0.254, 0.4408, 0.7502], ["O", 0.3451, 0.684, 0.586], ["Zn", 0.0143, 0.6859, 0.9492], ["Zn", 0.8892, 0.7023, 0.659], ["Zn", 0.827, 0.2045, 0.6564], ["O", 0.5272, 0.0137, 0.587], ["O", 0.3737, 0.8491, 0.6493], ["O", 0.8163, 0.6676, 0.9662], ["Zn", 0.8553, 0.0309, 0.6048], ["Al", 0.669, 0.1909, 0.6026], ["Zn", 0.8217, 0.4986, 0.6034], ["Zn", 0.1861, 0.7749, 0.6634], ["O", 0.1295, 0.6476, 0.7964], ["O", 0.7588, 0.7383, 0.8819], ["Al", 0.9975, 0.6896, 0.8024], ["O", 0.8828, 0.9792, 0.9243], ["O", 0.9373, 0.7609, 0.9238], ["O", 0.4952, 0.5134, 0.5841], ["Zn", 0.6469, 0.241, 0.7105], ["Zn", 0.144, 0.3268, 0.6497], ["Al", 0.922, 0.2793, 0.7406], ["Zn", 0.8806, 0.7425, 0.7602], ["Zn", 0.4591, 0.385, 0.8489], ["Zn", 0.5722, 0.076, 0.9135], ["O", 0.1775, 0.831, 0.9646], ["Zn", 0.7093, 0.7525, 0.7079], ["O", 0.0762, 0.3752, 0.7596], ["O", 0.6893, 0.7057, 0.7765], ["O", 0.3411, 0.281, 0.8183], ["Zn", 0.3319, 0.9981, 0.9496], ["O", 0.718, 0.0228, 0.6385], ["O", 0.9089, 0.8536, 0.7293], ["Zn", 0.5252, 0.8392, 0.601], ["O", 0.9233, 0.8817, 0.6369], ["O", 0.1653, 0.3221, 0.963], ["Zn", 0.0976, 0.8772, 0.7145], ["O", 0.847, 0.3534, 0.7213], ["O", 0.0316, 0.8593, 0.7912], ["O", 0.515, 0.0801, 0.7332], ["O", 0.1934, 0.5306, 0.6287], ["O", 0.8563, 0.5825, 0.7805], ["Zn", 0.7683, 0.3652, 0.7845], ["Zn", 0.1589, 0.4845, 0.9468], ["O", 0.3364, 0.1626, 0.9649], ["O", 0.1395, 0.157, 0.6719], ["O", 0.699, 0.8333, 0.9625], ["O", 0.8439, 0.6771, 0.5866], ["Al", 0.8595, 0.9796, 0.7392], ["O", 0.3875, 0.5468, 0.6727], ["Zn", 0.1687, 0.6716, 0.6036], ["Zn", 0.7509, 0.0173, 0.945], ["Zn", 0.5588, 0.4608, 0.7499], ["O", 0.0925, 0.4205, 0.9109], ["Zn", 0.3207, 0.4993, 0.602], ["Zn", 0.7626, 0.7223, 0.8443], ["O", 0.8134, 0.1732, 0.5852], ["Zn", 0.0116, 0.8413, 0.6044], ["O", 0.5021, 0.982, 0.9622], ["O", 0.2322, 0.2373, 0.917], ["O", 0.6068, 0.9191, 0.9162], ["O", 0.8134, 0.3277, 0.625], ["Zn", 0.3728, 0.6723, 0.6476], ["Zn", 0.5335, 0.7315, 0.7506], ["Al", 0.8681, 0.842, 0.9477], ["O", 0.0466, 0.6897, 0.6322], ["O", 0.0815, 0.303, 0.8135], ["O", 0.1469, 0.6328, 0.691], ["O", 0.7825, 0.8707, 0.8229], ["Zn", 0.6688, 0.3613, 0.6551], ["O", 0.9951, 0.5047, 0.9612], ["O", 0.0217, 0.1881, 0.6222], ["Zn", 0.934, 0.4171, 0.8982], ["Zn", 0.8254, 0.503, 0.8431], ["Zn", 0.3401, 0.2313, 0.6522], ["O", 0.7011, 0.8554, 0.5859], ["O", 0.2731, 0.3751, 0.8594], ["O", 0.0049, 0.9788, 0.966]]}, "structure_after_r2scan": {"lattice_angstrom": [[9.567, 5.524, 0.0], [-9.567, 5.524, 0.0], [0.0, 0.0, 51.089]], "sites_fractional": [["Ga", 0.9988, 0.5013, 0.5494], ["Ga", 0.1699, 0.8379, 0.551], ["Ga", 0.0046, 0.0048, 0.5496], ["Ga", 0.1656, 0.3338, 0.5472], ["Ga", 0.334, 0.6696, 0.5496], ["Ga", 0.3328, 0.1712, 0.5494], ["Ga", 0.4976, 0.5025, 0.5484], ["Ga", 0.673, 0.8379, 0.5497], ["Ga", 0.5034, 0.002, 0.5501], ["Ga", 0.6643, 0.3338, 0.5476], ["Ga", 0.8346, 0.6689, 0.5497], ["Ga", 0.8294, 0.1677, 0.5488], ["N", 0.1669, 0.6702, 0.5374], ["N", 0.3362, 0.0034, 0.5378], ["N", 0.1678, 0.168, 0.5356], ["N", 0.3319, 0.5036, 0.5361], ["N", 0.5034, 0.8354, 0.5373], ["N", 0.4985, 0.336, 0.5362], ["N", 0.6684, 0.6694, 0.5369], ["N", 0.8373, 0.0043, 0.5369], ["N", 0.6647, 0.1673, 0.5358], ["N", 0.8328, 0.5021, 0.5367], ["N", 0.0024, 0.8358, 0.5375], ["N", 0.9972, 0.3344, 0.5364], ["Ga", 0.1668, 0.6674, 0.499], ["Ga", 0.3338, 0.0004, 0.4991], ["Ga", 0.1668, 0.1664, 0.4981], ["Ga", 0.3333, 0.5009, 0.4982], ["Ga", 0.5006, 0.8337, 0.4989], ["Ga", 0.4993, 0.3334, 0.4983], ["Ga", 0.6672, 0.6672, 0.4987], ["Ga", 0.8342, 0.0006, 0.4987], ["Ga", 0.6661, 0.1662, 0.4981], ["Ga", 0.8335, 0.5006, 0.4985], ["Ga", 0.0007, 0.8337, 0.499], ["Ga", 0.9992, 0.3334, 0.4984], ["N", 0.0, 0.5, 0.4858], ["N", 0.1667, 0.8333, 0.4858], ["N", 0.0, 0.0, 0.4858], ["N", 0.1667, 0.3333, 0.4858], ["N", 0.3333, 0.6667, 0.4858], ["N", 0.3333, 0.1667, 0.4858], ["N", 0.5, 0.5, 0.4858], ["N", 0.6667, 0.8333, 0.4858], ["N", 0.5, 0.0, 0.4858], ["N", 0.6667, 0.3333, 0.4858], ["N", 0.8333, 0.6667, 0.4858], ["N", 0.8333, 0.1667, 0.4858], ["Ga", 0.0, 0.5, 0.4475], ["Ga", 0.1667, 0.8333, 0.4475], ["Ga", 0.0, 0.0, 0.4475], ["Ga", 0.1667, 0.3333, 0.4475], ["Ga", 0.3333, 0.6667, 0.4475], ["Ga", 0.3333, 0.1667, 0.4475], ["Ga", 0.5, 0.5, 0.4475], ["Ga", 0.6667, 0.8333, 0.4475], ["Ga", 0.5, 0.0, 0.4475], ["Ga", 0.6667, 0.3333, 0.4475], ["Ga", 0.8333, 0.6667, 0.4475], ["Ga", 0.8333, 0.1667, 0.4475], ["N", 0.1667, 0.6667, 0.435], ["N", 0.3333, 1.0, 0.435], ["N", 0.1667, 0.1667, 0.435], ["N", 0.3333, 0.5, 0.435], ["N", 0.5, 0.8333, 0.435], ["N", 0.5, 0.3333, 0.435], ["N", 0.6667, 0.6667, 0.435], ["N", 0.8333, 1.0, 0.435], ["N", 0.6667, 0.1667, 0.435], ["N", 0.8333, 0.5, 0.435], ["N", 0.0, 0.8333, 0.435], ["N", 1.0, 0.3333, 0.435], ["Ga", 0.1667, 0.6667, 0.3967], ["Ga", 0.3333, 1.0, 0.3967], ["Ga", 0.1667, 0.1667, 0.3967], ["Ga", 0.3333, 0.5, 0.3967], ["Ga", 0.5, 0.8333, 0.3967], ["Ga", 0.5, 0.3333, 0.3967], ["Ga", 0.6667, 0.6667, 0.3967], ["Ga", 0.8333, 1.0, 0.3967], ["Ga", 0.6667, 0.1667, 0.3967], ["Ga", 0.8333, 0.5, 0.3967], ["Ga", 0.0, 0.8333, 0.3967], ["Ga", 1.0, 0.3333, 0.3967], ["N", 0.0, 0.5, 0.3842], ["N", 0.1667, 0.8333, 0.3842], ["N", 0.0, 0.0, 0.3842], ["N", 0.1667, 0.3333, 0.3842], ["N", 0.3333, 0.6667, 0.3842], ["N", 0.3333, 0.1667, 0.3842], ["N", 0.5, 0.5, 0.3842], ["N", 0.6667, 0.8333, 0.3842], ["N", 0.5, 0.0, 0.3842], ["N", 0.6667, 0.3333, 0.3842], ["N", 0.8333, 0.6667, 0.3842], ["N", 0.8333, 0.1667, 0.3842], ["Ga", 0.0, 0.5, 0.3458], ["Ga", 0.1667, 0.8333, 0.3458], ["Ga", 0.0, 0.0, 0.3458], ["Ga", 0.1667, 0.3333, 0.3458], ["Ga", 0.3333, 0.6667, 0.3458], ["Ga", 0.3333, 0.1667, 0.3458], ["Ga", 0.5, 0.5, 0.3458], ["Ga", 0.6667, 0.8333, 0.3458], ["Ga", 0.5, 0.0, 0.3458], ["Ga", 0.6667, 0.3333, 0.3458], ["Ga", 0.8333, 0.6667, 0.3458], ["Ga", 0.8333, 0.1667, 0.3458], ["N", 0.1667, 0.6667, 0.3333], ["N", 0.3333, 1.0, 0.3333], ["N", 0.1667, 0.1667, 0.3333], ["N", 0.3333, 0.5, 0.3333], ["N", 0.5, 0.8333, 0.3333], ["N", 0.5, 0.3333, 0.3333], ["N", 0.6667, 0.6667, 0.3333], ["N", 0.8333, 1.0, 0.3333], ["N", 0.6667, 0.1667, 0.3333], ["N", 0.8333, 0.5, 0.3333], ["N", 0.0, 0.8333, 0.3333], ["N", 1.0, 0.3333, 0.3333], ["H", 0.3333, 1.0, 0.3133], ["H", 0.1667, 0.1667, 0.3133], ["H", 0.3333, 0.5, 0.3133], ["H", 0.5, 0.8333, 0.3133], ["H", 0.6667, 0.6667, 0.3133], ["H", 0.6667, 0.1667, 0.3133], ["H", 0.8333, 0.5, 0.3133], ["H", 0.0, 0.8333, 0.3133], ["H", 1.0, 0.3333, 0.3133], ["Ga", 0.9986, 0.4999, 0.9993], ["Ga", 0.1683, 0.8318, 0.0001], ["Ga", 0.0024, 0.9974, 0.0012], ["Ga", 0.1633, 0.328, 0.9996], ["Ga", 0.3313, 0.6619, 0.998], ["Ga", 0.3336, 0.1637, 0.0004], ["Ga", 0.4964, 0.4966, 0.0009], ["Ga", 0.6701, 0.8299, 0.9991], ["Ga", 0.5011, 0.9965, 0.9984], ["Ga", 0.6639, 0.3323, 0.0012], ["Ga", 0.8316, 0.6656, 0.0029], ["Ga", 0.8336, 0.1658, 0.0002], ["N", 0.1668, 0.6631, 0.0119], ["N", 0.3358, 0.9974, 0.0124], ["N", 0.1666, 0.1651, 0.0129], ["N", 0.3299, 0.4964, 0.012], ["N", 0.5008, 0.8285, 0.011], ["N", 0.4984, 0.3316, 0.0134], ["N", 0.6631, 0.6635, 0.0133], ["N", 0.8337, 0.9988, 0.0124], ["N", 0.6652, 0.1648, 0.012], ["N", 0.8342, 0.4989, 0.0131], ["N", 0.0009, 0.8302, 0.0134], ["N", 0.9996, 0.3341, 0.012], ["Ga", 0.1669, 0.666, 0.0503], ["Ga", 0.3341, 0.9998, 0.0506], ["Ga", 0.167, 0.1669, 0.0509], ["Ga", 0.3327, 0.4998, 0.0504], ["Ga", 0.4999, 0.8325, 0.0499], ["Ga", 0.4996, 0.3331, 0.0512], ["Ga", 0.6656, 0.6666, 0.0512], ["Ga", 0.8331, 0.9997, 0.0507], ["Ga", 0.6659, 0.1659, 0.0505], ["Ga", 0.834, 0.4997, 0.0512], ["Ga", 0.0008, 0.8333, 0.0513], ["Ga", 0.0002, 0.3338, 0.0505], ["N", 0.0, 0.5, 0.0634], ["N", 0.1667, 0.8333, 0.0634], ["N", 0.0, 0.0, 0.0634], ["N", 0.1667, 0.3333, 0.0634], ["N", 0.3333, 0.6667, 0.0634], ["N", 0.3333, 0.1667, 0.0634], ["N", 0.5, 0.5, 0.0634], ["N", 0.6667, 0.8333, 0.0634], ["N", 0.5, 0.0, 0.0634], ["N", 0.6667, 0.3333, 0.0634], ["N", 0.8333, 0.6667, 0.0634], ["N", 0.8333, 0.1667, 0.0634], ["Ga", 0.0, 0.5, 0.1017], ["Ga", 0.1667, 0.8333, 0.1017], ["Ga", 0.0, 0.0, 0.1017], ["Ga", 0.1667, 0.3333, 0.1017], ["Ga", 0.3333, 0.6667, 0.1017], ["Ga", 0.3333, 0.1667, 0.1017], ["Ga", 0.5, 0.5, 0.1017], ["Ga", 0.6667, 0.8333, 0.1017], ["Ga", 0.5, 0.0, 0.1017], ["Ga", 0.6667, 0.3333, 0.1017], ["Ga", 0.8333, 0.6667, 0.1017], ["Ga", 0.8333, 0.1667, 0.1017], ["N", 0.1667, 0.6667, 0.1142], ["N", 0.3333, 1.0, 0.1142], ["N", 0.1667, 0.1667, 0.1142], ["N", 0.3333, 0.5, 0.1142], ["N", 0.5, 0.8333, 0.1142], ["N", 0.5, 0.3333, 0.1142], ["N", 0.6667, 0.6667, 0.1142], ["N", 0.8333, 1.0, 0.1142], ["N", 0.6667, 0.1667, 0.1142], ["N", 0.8333, 0.5, 0.1142], ["N", 0.0, 0.8333, 0.1142], ["N", 1.0, 0.3333, 0.1142], ["Ga", 0.1667, 0.6667, 0.1525], ["Ga", 0.3333, 1.0, 0.1525], ["Ga", 0.1667, 0.1667, 0.1525], ["Ga", 0.3333, 0.5, 0.1525], ["Ga", 0.5, 0.8333, 0.1525], ["Ga", 0.5, 0.3333, 0.1525], ["Ga", 0.6667, 0.6667, 0.1525], ["Ga", 0.8333, 1.0, 0.1525], ["Ga", 0.6667, 0.1667, 0.1525], ["Ga", 0.8333, 0.5, 0.1525], ["Ga", 0.0, 0.8333, 0.1525], ["Ga", 1.0, 0.3333, 0.1525], ["N", 0.0, 0.5, 0.165], ["N", 0.1667, 0.8333, 0.165], ["N", 0.0, 0.0, 0.165], ["N", 0.1667, 0.3333, 0.165], ["N", 0.3333, 0.6667, 0.165], ["N", 0.3333, 0.1667, 0.165], ["N", 0.5, 0.5, 0.165], ["N", 0.6667, 0.8333, 0.165], ["N", 0.5, 0.0, 0.165], ["N", 0.6667, 0.3333, 0.165], ["N", 0.8333, 0.6667, 0.165], ["N", 0.8333, 0.1667, 0.165], ["Ga", 0.0, 0.5, 0.2033], ["Ga", 0.1667, 0.8333, 0.2033], ["Ga", 0.0, 0.0, 0.2033], ["Ga", 0.1667, 0.3333, 0.2033], ["Ga", 0.3333, 0.6667, 0.2033], ["Ga", 0.3333, 0.1667, 0.2033], ["Ga", 0.5, 0.5, 0.2033], ["Ga", 0.6667, 0.8333, 0.2033], ["Ga", 0.5, 0.0, 0.2033], ["Ga", 0.6667, 0.3333, 0.2033], ["Ga", 0.8333, 0.6667, 0.2033], ["Ga", 0.8333, 0.1667, 0.2033], ["N", 0.1667, 0.6667, 0.2159], ["N", 0.3333, 1.0, 0.2159], ["N", 0.1667, 0.1667, 0.2159], ["N", 0.3333, 0.5, 0.2159], ["N", 0.5, 0.8333, 0.2159], ["N", 0.5, 0.3333, 0.2159], ["N", 0.6667, 0.6667, 0.2159], ["N", 0.8333, 1.0, 0.2159], ["N", 0.6667, 0.1667, 0.2159], ["N", 0.8333, 0.5, 0.2159], ["N", 0.0, 0.8333, 0.2159], ["N", 1.0, 0.3333, 0.2159], ["H", 0.3333, 1.0, 0.2358], ["H", 0.1667, 0.1667, 0.2358], ["H", 0.3333, 0.5, 0.2358], ["H", 0.5, 0.8333, 0.2358], ["H", 0.6667, 0.6667, 0.2358], ["H", 0.6667, 0.1667, 0.2358], ["H", 0.8333, 0.5, 0.2358], ["H", 0.0, 0.8333, 0.2358], ["H", 1.0, 0.3333, 0.2358], ["O", 0.8507, 0.384, 0.8181], ["Zn", 0.8105, 0.3228, 0.9491], ["O", 0.6369, 0.1806, 0.6745], ["Al", 0.7, 0.8402, 0.7906], ["Zn", 0.641, 0.3542, 0.8961], ["O", 0.5009, 0.3045, 0.7242], ["O", 0.1589, 0.3234, 0.5829], ["Al", 0.6636, 0.5063, 0.9532], ["Zn", 0.492, 0.3442, 0.6038], ["Zn", 0.4317, 0.423, 0.7019], ["O", 0.9514, 0.143, 0.7295], ["Al", 0.3814, 0.2732, 0.7865], ["Zn", 0.3325, 0.1641, 0.8996], ["O", 0.5688, 0.3585, 0.7823], ["Zn", 0.0423, 0.4412, 0.8043], ["Zn", 0.9125, 0.1573, 0.7915], ["O", 0.5118, 0.152, 0.6249], ["O", 0.5368, 0.7012, 0.6285], ["O", 0.4835, 0.359, 0.6702], ["O", 0.1959, 0.054, 0.6299], ["O", 0.7127, 0.7122, 0.672], ["Zn", 0.2601, 0.5601, 0.7012], ["Zn", 0.1268, 0.173, 0.7099], ["Zn", 0.9502, 0.4664, 0.6953], ["O", 0.1046, 0.7761, 0.7447], ["O", 0.6786, 0.3656, 0.9654], ["O", 0.7384, 0.2622, 0.9128], ["Zn", 0.9871, 0.325, 0.6011], ["Zn", 0.6686, 0.5447, 0.7995], ["Al", 0.1639, 0.1803, 0.6038], ["O", 0.2159, 0.0623, 0.722], ["Zn", 0.5971, 0.0047, 0.7547], ["O", 0.3261, 0.6447, 0.9613], ["O", 0.3475, 0.3875, 0.7677], ["O", 0.5594, 0.8559, 0.7784], ["Al", 0.0628, 0.9852, 0.6544], ["O", 0.2949, 0.3304, 0.6254], ["O", 0.2403, 0.3744, 0.717], ["O", 0.8528, 0.9805, 0.775], ["Zn", 0.3338, 0.0223, 0.6059], ["O", 0.6734, 0.8911, 0.7288], ["O", 0.5519, 0.5869, 0.7259], ["O", 0.4787, 0.2796, 0.877], ["O", 0.6517, 0.3204, 0.5836], ["O", 0.6316, 0.5034, 0.8366], ["Zn", 0.478, 0.8056, 0.9464], ["Zn", 0.1709, 0.9393, 0.7669], ["O", 0.0595, 0.0651, 0.843], ["Al", 0.162, 0.2341, 0.8329], ["O", 0.9809, 0.3387, 0.6685], ["Al", 0.3856, 0.1341, 0.7359], ["Zn", 0.9694, 0.9171, 0.821], ["O", 0.8385, 0.1796, 0.964], ["O", 0.3212, 0.1807, 0.5857], ["Zn", 0.3368, 0.3237, 0.9498], ["Zn", 0.7301, 0.8717, 0.8981], ["O", 0.7869, 0.1994, 0.769], ["Zn", 0.1698, 0.6555, 0.7576], ["Zn", 0.5141, 0.0207, 0.6527], ["O", 0.0622, 0.8547, 0.6757], ["Zn", 0.5406, 0.548, 0.6543], ["O", 0.33, 0.1158, 0.7697], ["O", 0.8354, 0.5038, 0.6704], ["O", 0.5038, 0.485, 0.9643], ["Zn", 0.6561, 0.6557, 0.602], ["Zn", 0.7125, 0.8484, 0.648], ["O", 0.0223, 0.0164, 0.5858], ["O", 0.9919, 0.4969, 0.5857], ["O", 0.1784, 0.8463, 0.588], ["O", 0.918, 0.688, 0.8326], ["O", 0.3097, 0.6158, 0.7431], ["O", 0.8439, 0.5147, 0.8826], ["Zn", 0.0616, 0.1309, 0.9405], ["Zn", 0.1829, 0.3461, 0.8915], ["O", 0.6489, 0.4929, 0.6263], ["Zn", 0.9768, 0.483, 0.6449], ["Al", 0.8126, 0.6416, 0.8999], ["O", 0.3824, 0.0377, 0.9139], ["O", 0.6754, 0.5131, 0.9196], ["Al", 0.241, 0.4313, 0.7495], ["O", 0.3366, 0.6768, 0.5862], ["Zn", 0.007, 0.6841, 0.9491], ["Zn", 0.873, 0.6872, 0.6594], ["Zn", 0.8049, 0.1908, 0.6563], ["O", 0.5216, 0.0072, 0.5867], ["O", 0.3547, 0.8388, 0.6479], ["O", 0.8128, 0.6656, 0.9661], ["Zn", 0.8475, 0.0212, 0.605], ["Al", 0.6593, 0.183, 0.6024], ["Zn", 0.8126, 0.4919, 0.6037], ["Zn", 0.1678, 0.7601, 0.663], ["O", 0.1153, 0.6322, 0.7951], ["O", 0.748, 0.7316, 0.8818], ["Al", 0.9843, 0.6749, 0.8017], ["O", 0.8765, 0.9766, 0.9239], ["O", 0.9302, 0.7577, 0.9233], ["O", 0.488, 0.5046, 0.5843], ["Zn", 0.6378, 0.2311, 0.7111], ["Zn", 0.1259, 0.3189, 0.6502], ["Al", 0.914, 0.2731, 0.7424], ["Zn", 0.8729, 0.7268, 0.7591], ["Zn", 0.4415, 0.3668, 0.848], ["Zn", 0.5658, 0.0732, 0.9143], ["O", 0.1722, 0.8276, 0.9643], ["Zn", 0.7005, 0.745, 0.7079], ["O", 0.0696, 0.3908, 0.7593], ["O", 0.6766, 0.6845, 0.7756], ["O", 0.3215, 0.2626, 0.818], ["Zn", 0.3261, 0.9955, 0.9496], ["O", 0.6997, 0.0096, 0.6381], ["O", 0.8928, 0.8433, 0.729], ["Zn", 0.5166, 0.8329, 0.6016], ["O", 0.9078, 0.8745, 0.6358], ["O", 0.1615, 0.3204, 0.9629], ["Zn", 0.0825, 0.8651, 0.7134], ["O", 0.836, 0.3396, 0.7219], ["O", 0.0186, 0.8441, 0.7904], ["O", 0.5031, 0.0695, 0.7334], ["O", 0.1804, 0.5189, 0.629], ["O", 0.8426, 0.5649, 0.7801], ["Zn", 0.7489, 0.3476, 0.7848], ["Zn", 0.1547, 0.4829, 0.9466], ["O", 0.3341, 0.1616, 0.9648], ["O", 0.1226, 0.1454, 0.6719], ["O", 0.6954, 0.8311, 0.9624], ["O", 0.8351, 0.6695, 0.5864], ["Al", 0.8474, 0.9701, 0.74], ["O", 0.3852, 0.5563, 0.6754], ["Zn", 0.1586, 0.662, 0.6041], ["Zn", 0.7449, 0.0143, 0.9449], ["Zn", 0.5489, 0.4551, 0.7502], ["O", 0.0857, 0.4192, 0.9108], ["Zn", 0.3139, 0.4931, 0.6026], ["Zn", 0.7423, 0.7043, 0.8444], ["O", 0.8058, 0.1656, 0.5851], ["Zn", 0.001, 0.833, 0.6043], ["O", 0.4993, 0.9805, 0.9621], ["O", 0.2248, 0.2348, 0.917], ["O", 0.5999, 0.9151, 0.9162], ["O", 0.8019, 0.3173, 0.6247], ["Zn", 0.356, 0.662, 0.6484], ["Zn", 0.5166, 0.7185, 0.7486], ["Al", 0.8631, 0.8402, 0.9474], ["O", 0.0274, 0.6741, 0.6319], ["O", 0.0606, 0.2829, 0.8126], ["O", 0.1371, 0.6265, 0.6917], ["O", 0.7586, 0.8489, 0.8226], ["Zn", 0.6531, 0.3536, 0.6562], ["O", 0.9918, 0.5036, 0.9612], ["O", 0.0126, 0.1805, 0.622], ["Zn", 0.9265, 0.415, 0.8983], ["Zn", 0.8112, 0.4886, 0.8425], ["Zn", 0.3205, 0.2226, 0.6534], ["O", 0.6921, 0.8469, 0.5862], ["O", 0.2538, 0.3545, 0.8589], ["O", 0.0003, 0.9766, 0.9656]]}, "definitions": "The barrier for holes is the channel's valence edge less the insulator's, and that for electrons is the insulator's conduction edge less the channel's. By our own rule, the glass's valence edge passes over one filled level for every 20 anions, which in oxides usually puts it 0.2 to 0.7 eV under the highest, and with nitrogen can put it further. Its conduction edge passes over up to as many empty levels that are spread over fewer than ten atoms.", "run_times": ["r²SCAN and HSE06 on the channel's crystal (4 atoms): 11 s on 16 vCPUs (Intel Xeon).", "melt, quench and vibrations of the glass with PET-MAD, 6 runs (147 atoms): 2,968 to 3,508 s each on 4 vCPUs (AMD EPYC, Intel Xeon).", "r²SCAN relaxation of the glass in the DFT code, 6 runs (147 atoms): 330 to 1,006 s each on 16 vCPUs (Intel Xeon).", "levels of the glass in the DFT code, once with HSE06 and twice with dielectric-dependent PBE0, 6 runs (147 atoms): 983 to 1,627 s each on 16 vCPUs (Intel Xeon).", "melt and quench of the insulator on the channel with PET-MAD, 10 runs (324 atoms): 798 to 3,679 s each on 16 vCPUs (AMD EPYC, Intel Xeon).", "r²SCAN relaxation of the stack in the DFT code, 10 runs (414 atoms): 394 to 1,467 s each on 16 vCPUs (Intel Xeon)."]}